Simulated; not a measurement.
{"material": "Pb(111) on OsB₂(210) (ruthenium diboride structure)", "family": "metal films on borides", "design": {"metal": "Pb(111)", "substrate": "OsB2(210)"}, "interface": "Pb(111) on OsB₂(210) (ruthenium diboride structure)", "metal_structure": "fcc", "model": "A clean film on a clean face, at 0 K. It is strained to a common cell with at least six of its atoms to a layer, and never to a smaller one or a multiple of that, even where the two lattices match, so it usually meets the face at many different sites. The work of adhesion is the work to part them, or twice the metal's surface energy if that is less. The contact angle follows from it by the Young–Dupré equation.", "method": "r²SCAN+rVV10 with PAW at 450 eV, in the DFT code. The learned potential PET-MAD searched for the face's reconstruction and the film's placing, and DFT relaxed the lowest that it found, with the ceramic's lower half held and the film's outer layers rigid. There is no dipole correction. Each material's crystal and surface energy, and an insulator's band edges, were calculated once beforehand, and aren't among this design's timed runs.", "check_against_measurements": {"summary": "The work of adhesion was compared with published wetting, mostly read at second hand (Samsonov 1973, Passerone 2006 and 2007, and others). Nearly all is of liquid drops, whose works were divided by 0.78, the median ratio of the liquids' measured tensions to the calculated surface energies. On 18 pairs, changes were 1.21 J/m² off, against 1.36 for predicting none. All 18 were calculated to wet fully, though 13 were measured at over 90°, perhaps on oxidised faces. Each value is then twice the metal's surface energy, whatever the substrate. With one disputed pair, Cu on TiB₂, the method is no better than predicting no change. The height is unchecked. Those pairs are all on TiB₂, ZrB₂ and HfB₂, so the other borides are unchecked, as are films of Sb, Bi and compounds.", "properties": {"work of adhesion": {"bar": "missed, with an error in a change of 1.21 J/m² where at most 0.45 was allowed, and 55% of signs right where 80% were needed", "least_change_taken_as_resolved": "1.3 J/m²"}}}, "work_of_adhesion_J_per_m2": 0.93, "work_to_part_J_per_m2": 1.46, "work_to_part_before_sides_relax_J_per_m2": 1.84, "work_to_part_by_PET_MAD_J_per_m2": 1.08, "given_back_as_sides_relax_J_per_m2": {"film": 0.3, "ceramic": 0.08}, "contact_angle_degrees": 0, "metal_surface_energy_J_per_m2": 0.47, "ceramic_surface_energy_mean_of_both_faces_J_per_m2": 2.79, "first_layer_above_highest_ceramic_atom_angstrom": 1.8, "first_layer_to_nearest_ceramic_atom": {"Pb–B": {"least_angstrom": 2.62, "mean_angstrom": 2.83, "film_atoms": 11, "film_atoms_near_the_least": 8, "near_means_within_angstrom": 0.35}, "Pb–Os": {"least_angstrom": 2.8, "mean_angstrom": 3.04, "film_atoms": 11, "film_atoms_near_the_least": 9, "near_means_within_angstrom": 0.35}}, "in_the_top_angstrom_of_a_cell_of_the_bare_face": "3 B and 2 Os", "area_angstrom2": 119.4, "film_principal_strains": [0.0636, -0.0393], "angle_as_laid_between_film_shortest_in_plane_bond_and_face_shortest_repeat_degrees": 14.9, "k_mesh": [3, 2, 1], "crystals": ["OsB₂ is indexed in Pmmn, with a = 2.871 Å, b = 4.674 Å, c = 4.071 Å, as DFT relaxed it. It started from the Crystallography Open Database's entry 1510804, which PET-MAD relaxed first."], "structure_relaxed_by_PET_MAD": {"cell_angstrom": [[-9.779, 0.0, 0.0], [0.0, -12.214, 0.0], [0.0, 0.0, 29.629]], "elements": ["B", "B", "B", "Os", "Os", "Os", "B", "B", "B", "B", "B", "B", "Os", "Os", "Os", "B", "B", "B", "B", "B", "B", "Os", "Os", "Os", "B", "B", "B", "B", "B", "B", "Os", "Os", "Os", "B", "B", "B", "B", "B", "B", "Os", "Os", "Os", "B", "B", "B", "B", "B", "B", "Os", "Os", "Os", "B", "B", "B", "B", "B", "B", "Os", "Os", "Os", "B", "B", "B", "B", "B", "B", "Os", "Os", "Os", "B", "B", "B", "B", "B", "B", "Os", "Os", "Os", "B", "B", "B", "B", "B", "B", "Os", "Os", "Os", "B", "B", "B", "B", "B", "B", "Os", "Os", "Os", "B", "B", "B", "B", "B", "B", "Os", "Os", "Os", "B", "B", "B", "Pb", "Pb", "Pb", "Pb", "Pb", "Pb", "Pb", "Pb", "Pb", "Pb", "Pb", "Pb", "Pb", "Pb", "Pb", "Pb", "Pb", "Pb", "Pb", "Pb", "Pb", "Pb", "Pb", "Pb", "Pb", "Pb", "Pb", "Pb", "Pb", "Pb", "Pb", "Pb", "Pb", "Pb", "Pb", "Pb", "Pb", "Pb", "Pb", "Pb", "Pb", "Pb", "Pb", "Pb"], "positions_angstrom": [[-8.04, -6.596, 5.5], [-8.04, -2.525, 5.5], [-8.04, -10.668, 5.5], [-8.819, -4.596, 5.911], [-8.819, -0.524, 5.911], [-8.819, -8.667, 5.911], [-9.694, -6.579, 5.973], [-9.694, -2.508, 5.973], [-9.694, -10.651, 5.973], [-5.363, -5.528, 6.166], [-5.363, -1.457, 6.166], [-5.363, -9.6, 6.166], [-6.279, -7.491, 6.41], [-6.279, -3.419, 6.41], [-6.279, -11.562, 6.41], [-7.074, -5.504, 6.522], [-7.074, -1.433, 6.522], [-7.074, -9.576, 6.522], [-2.782, -6.61, 6.831], [-2.782, -2.539, 6.831], [-2.782, -10.682, 6.831], [-3.68, -4.656, 7.118], [-3.68, -0.584, 7.118], [-3.68, -8.727, 7.118], [-4.489, -6.652, 7.223], [-4.489, -2.581, 7.223], [-4.489, -10.723, 7.223], [-0.12, -5.504, 7.437], [-0.12, -1.433, 7.437], [-0.12, -9.575, 7.437], [-1.039, -7.497, 7.566], [-1.039, -3.426, 7.566], [-1.039, -11.568, 7.566], [-1.864, -5.505, 7.938], [-1.864, -1.434, 7.938], [-1.864, -9.576, 7.938], [-7.213, -6.662, 8.157], [-7.213, -2.591, 8.157], [-7.213, -10.734, 8.157], [-8.068, -4.686, 8.539], [-8.068, -0.614, 8.539], [-8.068, -8.757, 8.539], [-8.97, -6.654, 8.666], [-8.97, -2.583, 8.666], [-8.97, -10.725, 8.666], [-4.57, -5.542, 8.838], [-4.57, -1.471, 8.838], [-4.57, -9.614, 8.838], [-5.438, -7.51, 9.104], [-5.438, -3.438, 9.104], [-5.438, -11.581, 9.104], [-6.306, -5.542, 9.371], [-6.306, -1.471, 9.371], [-6.306, -9.614, 9.371], [-1.915, -6.672, 9.524], [-1.915, -2.6, 9.524], [-1.915, -10.743, 9.524], [-2.77, -4.709, 9.815], [-2.765, -0.636, 9.817], [-2.77, -8.776, 9.807], [-3.654, -6.677, 10.064], [-3.65, -2.601, 10.049], [-3.648, -10.745, 10.043], [-9.016, -5.557, 10.242], [-9.014, -1.489, 10.245], [-9.009, -9.634, 10.247], [-0.13, -7.529, 10.423], [-0.139, -3.456, 10.407], [-0.134, -11.599, 10.421], [-0.986, -5.561, 10.738], [-0.988, -1.488, 10.747], [-0.982, -9.634, 10.724], [-6.348, -6.69, 10.933], [-6.35, -2.617, 10.936], [-6.353, -10.771, 10.95], [-7.194, -4.716, 11.248], [-7.194, -0.651, 11.274], [-7.194, -8.795, 11.275], [-8.102, -6.695, 11.442], [-8.094, -2.63, 11.447], [-8.102, -10.773, 11.483], [-3.699, -5.56, 11.654], [-3.691, -1.493, 11.653], [-3.694, -9.63, 11.64], [-4.562, -7.54, 11.865], [-4.555, -3.472, 11.826], [-4.544, -11.621, 11.82], [-5.423, -5.561, 12.06], [-5.424, -1.493, 12.049], [-5.419, -9.644, 12.024], [-1.045, -6.712, 12.316], [-1.056, -2.658, 12.31], [-1.058, -10.779, 12.302], [-1.897, -4.733, 12.522], [-1.896, -0.672, 12.544], [-1.898, -8.787, 12.502], [-2.783, -6.702, 12.733], [-2.791, -2.639, 12.735], [-2.782, -10.766, 12.693], [-8.212, -5.577, 12.936], [-8.223, -1.524, 12.932], [-8.216, -9.664, 12.964], [-9.055, -7.562, 13.125], [-9.079, -3.5, 13.098], [-9.098, -11.644, 13.133], [-0.114, -5.57, 13.395], [-0.124, -1.525, 13.382], [-0.133, -9.642, 13.404], [-12.089, -13.872, 15.412], [-17.481, -12.779, 15.548], [-14.378, -11.645, 14.755], [-12.407, -17.275, 15.341], [-9.014, -15.952, 15.89], [-15.258, -15.23, 14.581], [-13.272, -20.633, 14.99], [-9.842, -19.38, 15.853], [-15.98, -18.678, 14.437], [-10.609, -23.051, 15.666], [-16.903, -21.685, 15.395], [-13.633, -13.993, 18.392], [-9.951, -12.96, 18.264], [-16.115, -11.618, 18.404], [-14.446, -17.294, 18.162], [-11.029, -16.274, 18.445], [-16.936, -14.996, 18.46], [-15.298, -20.562, 18.3], [-11.938, -19.665, 18.389], [-17.822, -18.324, 18.357], [-12.732, -22.937, 18.459], [-9.008, -21.728, 18.34], [-15.484, -13.753, 21.269], [-11.928, -12.643, 21.269], [-8.372, -11.532, 21.269], [-16.373, -17.084, 21.269], [-12.817, -15.974, 21.269], [-9.261, -14.864, 21.269], [-17.262, -20.415, 21.269], [-13.706, -19.305, 21.269], [-10.15, -18.195, 21.269], [-14.595, -22.636, 21.269], [-11.039, -21.526, 21.269], [-11.336, -14.493, 24.129], [-17.558, -13.383, 24.129], [-14.003, -12.273, 24.129], [-12.225, -17.824, 24.129], [-8.669, -16.714, 24.129], [-14.892, -15.604, 24.129], [-13.114, -21.156, 24.129], [-9.558, -20.045, 24.129], [-15.781, -18.935, 24.129], [-10.447, -23.376, 24.129], [-16.67, -22.266, 24.129]]}, "structure_relaxed_by_DFT": {"cell_angstrom": [[-9.779, 0.0, 0.0], [0.0, -12.214, 0.0], [0.0, 0.0, 29.629]], "elements": ["B", "B", "B", "Os", "Os", "Os", "B", "B", "B", "B", "B", "B", "Os", "Os", "Os", "B", "B", "B", "B", "B", "B", "Os", "Os", "Os", "B", "B", "B", "B", "B", "B", "Os", "Os", "Os", "B", "B", "B", "B", "B", "B", "Os", "Os", "Os", "B", "B", "B", "B", "B", "B", "Os", "Os", "Os", "B", "B", "B", "B", "B", "B", "Os", "Os", "Os", "B", "B", "B", "B", "B", "B", "Os", "Os", "Os", "B", "B", "B", "B", "B", "B", "Os", "Os", "Os", "B", "B", "B", "B", "B", "B", "Os", "Os", "Os", "B", "B", "B", "B", "B", "B", "Os", "Os", "Os", "B", "B", "B", "B", "B", "B", "Os", "Os", "Os", "B", "B", "B", "Pb", "Pb", "Pb", "Pb", "Pb", "Pb", "Pb", "Pb", "Pb", "Pb", "Pb", "Pb", "Pb", "Pb", "Pb", "Pb", "Pb", "Pb", "Pb", "Pb", "Pb", "Pb", "Pb", "Pb", "Pb", "Pb", "Pb", "Pb", "Pb", "Pb", "Pb", "Pb", "Pb", "Pb", "Pb", "Pb", "Pb", "Pb", "Pb", "Pb", "Pb", "Pb", "Pb", "Pb"], "positions_angstrom": [[-8.04, -6.596, 5.5], [-8.04, -2.525, 5.5], [-8.04, -10.668, 5.5], [-8.819, -4.596, 5.911], [-8.819, -0.524, 5.911], [-8.819, -8.667, 5.911], [-9.694, -6.579, 5.973], [-9.694, -2.508, 5.973], [-9.694, -10.651, 5.973], [-5.363, -5.528, 6.166], [-5.363, -1.457, 6.166], [-5.363, -9.6, 6.166], [-6.279, -7.491, 6.41], [-6.279, -3.419, 6.41], [-6.279, -11.562, 6.41], [-7.074, -5.504, 6.522], [-7.074, -1.433, 6.522], [-7.074, -9.576, 6.522], [-2.782, -6.61, 6.831], [-2.782, -2.539, 6.831], [-2.782, -10.682, 6.831], [-3.68, -4.656, 7.118], [-3.68, -0.584, 7.118], [-3.68, -8.727, 7.118], [-4.489, -6.652, 7.223], [-4.489, -2.581, 7.223], [-4.489, -10.723, 7.223], [-0.12, -5.504, 7.437], [-0.12, -1.433, 7.437], [-0.12, -9.575, 7.437], [-1.039, -7.497, 7.566], [-1.039, -3.426, 7.566], [-1.039, -11.568, 7.566], [-1.864, -5.505, 7.938], [-1.864, -1.434, 7.938], [-1.864, -9.576, 7.938], [-7.213, -6.662, 8.157], [-7.213, -2.591, 8.157], [-7.213, -10.734, 8.157], [-8.068, -4.686, 8.539], [-8.068, -0.614, 8.539], [-8.068, -8.757, 8.539], [-8.97, -6.654, 8.666], [-8.97, -2.583, 8.666], [-8.97, -10.725, 8.666], [-4.57, -5.542, 8.838], [-4.57, -1.471, 8.838], [-4.57, -9.614, 8.838], [-5.438, -7.51, 9.104], [-5.438, -3.438, 9.104], [-5.438, -11.581, 9.104], [-6.306, -5.542, 9.371], [-6.306, -1.471, 9.371], [-6.306, -9.614, 9.371], [-1.915, -6.672, 9.524], [-1.915, -2.6, 9.524], [-1.915, -10.743, 9.524], [-2.772, -4.697, 9.818], [-2.767, -0.625, 9.812], [-2.768, -8.763, 9.811], [-3.654, -6.667, 10.055], [-3.647, -2.592, 10.046], [-3.648, -10.732, 10.042], [-9.023, -5.569, 10.222], [-9.018, -1.5, 10.225], [-9.013, -9.643, 10.232], [-0.154, -7.541, 10.392], [-0.153, -3.47, 10.385], [-0.145, -11.611, 10.397], [-0.992, -5.564, 10.729], [-0.991, -1.488, 10.726], [-0.989, -9.636, 10.721], [-6.359, -6.685, 10.927], [-6.357, -2.612, 10.936], [-6.358, -10.768, 10.947], [-7.208, -4.7, 11.254], [-7.204, -0.632, 11.29], [-7.198, -8.784, 11.291], [-8.092, -6.694, 11.426], [-8.089, -2.621, 11.442], [-8.094, -10.768, 11.474], [-3.721, -5.552, 11.675], [-3.706, -1.482, 11.661], [-3.717, -9.618, 11.659], [-4.578, -7.534, 11.829], [-4.561, -3.46, 11.811], [-4.557, -11.606, 11.805], [-5.441, -5.553, 12.078], [-5.432, -1.48, 12.053], [-5.436, -9.637, 12.037], [-1.086, -6.71, 12.322], [-1.105, -2.654, 12.304], [-1.108, -10.772, 12.318], [-1.902, -4.72, 12.507], [-1.889, -0.654, 12.501], [-1.918, -8.778, 12.503], [-2.812, -6.693, 12.752], [-2.821, -2.618, 12.762], [-2.821, -10.755, 12.731], [-8.239, -5.592, 12.92], [-8.245, -1.54, 12.947], [-8.25, -9.672, 12.974], [-9.078, -7.581, 13.061], [-9.113, -3.508, 13.04], [-9.126, -11.666, 13.087], [-0.138, -5.59, 13.421], [-0.159, -1.549, 13.391], [-0.164, -9.654, 13.407], [-12.005, -13.947, 15.379], [-17.335, -12.819, 15.362], [-14.276, -11.663, 14.791], [-12.437, -17.366, 15.298], [-9.07, -16.071, 15.817], [-15.086, -15.262, 14.614], [-13.163, -20.668, 15.064], [-9.851, -19.419, 15.776], [-15.908, -18.693, 14.455], [-10.585, -23.12, 15.634], [-16.75, -21.701, 15.257], [-13.609, -14.03, 18.38], [-9.795, -12.953, 18.12], [-16.116, -11.674, 18.297], [-14.377, -17.331, 18.21], [-11.011, -16.336, 18.371], [-16.907, -15.021, 18.268], [-15.27, -20.605, 18.301], [-11.92, -19.714, 18.361], [-17.691, -18.326, 18.16], [-12.76, -22.972, 18.365], [-8.835, -21.738, 18.091], [-15.558, -13.752, 21.072], [-12.002, -12.642, 21.072], [-8.446, -11.531, 21.072], [-16.447, -17.083, 21.072], [-12.891, -15.973, 21.072], [-9.335, -14.862, 21.072], [-17.336, -20.414, 21.072], [-13.78, -19.304, 21.072], [-10.224, -18.193, 21.072], [-14.669, -22.635, 21.072], [-11.113, -21.524, 21.072], [-11.41, -14.492, 23.932], [-17.632, -13.382, 23.932], [-14.077, -12.272, 23.932], [-12.299, -17.823, 23.932], [-8.743, -16.713, 23.932], [-14.966, -15.603, 23.932], [-13.188, -21.154, 23.932], [-9.632, -20.044, 23.932], [-15.855, -18.934, 23.932], [-10.521, -23.375, 23.932], [-16.744, -22.265, 23.932]]}, "work_of_adhesion_is_capped": "The calculated work to part is larger than the metal's own work of cohesion, so the work of adhesion is the latter. The work to part is the interface's, and a margin of under about 0.1 J/m² doesn't settle which would break first.", "run_times": ["search of a film's placings with PET-MAD (152 atoms): 121 s on 16 vCPUs (AMD EPYC).", "r²SCAN+rVV10 relaxation of a slab, 5 runs (44 to 152 atoms): 49 to 492 s each on 16 vCPUs (AMD EPYC, Intel Xeon)."]}